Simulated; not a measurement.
{"formula": "CaY2Al", "space_group": "P4/mmm", "property": "electric field gradients and quadrupole couplings", "method": {"name": "r²SCAN", "program": "dft", "known_error": "In our tests on 74 crystals, none a known magnet or with a U, 83 quadrupole couplings lay typically 10% from the measured ones, but small ones can be far off, and in four salts with nearly degenerate d orbitals Fe's Mössbauer splittings were mostly 1.6 to 3 times too large."}, "notes": ["The gradients are for atoms at rest. Vzz is the tensor's principal value of largest size. A coupling is the size of eQVzz/h, for the isotope's tabulated quadrupole moment Q (Stone, IAEA, INDC(NDS)-0833, 2021).", "The gradients are those of the magnetic state, whose order, uneven filling of the orbitals or slight distortion can give a site a gradient or an asymmetry that the structure's symmetry forbids. Where it makes a site's atoms differ, the largest is given. An NQR line leaves out the hyperfine field of that order, which would split it."], "caution": "Some of these results are doubtful; see the notes after them.", "structure": {"cell": {"a": 3.542, "c": 9.744}, "sites": [["Ca", "1a", 0, 0, 0], ["Y", "2h", 0.5, 0.5, 0.3088], ["Al", "1b", 0, 0, 0.5]], "relaxed_in": "r²SCAN", "starting_structure": "a calculated one from the Alexandria database"}, "values": {"sites": {"Ca": {"Vzz_1e21_V_per_m2": -1.53, "asymmetry": 0.0, "isotope": "43Ca", "quadrupole_coupling_size_MHz": 1.5, "highest_NQR_line_MHz": 0.322}, "Y": {"Vzz_1e21_V_per_m2": -2.35, "asymmetry": 0.0}, "Al": {"Vzz_1e21_V_per_m2": -2.12, "asymmetry": 0.0, "Vzz_axis": "along c", "isotope": "27Al", "quadrupole_coupling_size_MHz": 7.51, "highest_NQR_line_MHz": 2.25}}}, "ground_state": {"method": "r²SCAN", "program": "dft", "energy_above_hull_meV_per_atom": 89, "magnetic_order": "ferromagnetic", "kind_of_order_is_decided_in_this_method": false}, "notes_on_the_results": {"notes": ["By Löwdin's projections, Al's p orbital along the axis of Vzz holds 0.98 electrons, and the two across it 0.74 each on average. These counts move charge from anions to cations, so they compare only between sites with like neighbours, and to about 0.03 electron. In our tests such counts followed large changes of a gradient, but not always those of about 10%.", "At Ca and Y, a coarser mesh of k-points may change the gradient by up to a quarter, or by 0.04 × 10²¹ V/m² where it is small.", "The remaining notes are on the crystal's structure and ground state.", "The magnetic order is undecided, since no order with opposed spins was tried. DFT often gives a metal weak moments that the real one lacks, so this one's may not be real."]}, "run_times": {"this_property": ["r²SCAN single point with electric field gradients, 2 runs (4 atoms, spin-polarised): 28 s (3,072 k-points) and 50 s (7,744 k-points) on 16 vCPUs (AMD EPYC).", "r²SCAN single point (4 atoms, 1,690 k-points, spin-polarised): 60 s on 4 vCPUs (AMD EPYC).", "Together these used 25 vCPU-minutes."]}}